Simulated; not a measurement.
{"formula": "VO2", "space_group": "C2/c", "property": "lattice thermal conductivity", "of": {"temperature_K": 300}, "method": {"name": "the phonons' Boltzmann equation with three-phonon, four-phonon and isotope scattering but none by spins, and wave-like tunnelling between branches, on forces from r²SCAN+U", "program": "The DFT code, phono3py 4.13 and FourPhonon 1.3, with our own scripts for the force constants", "known_error": "In our test of r²SCAN near 300 K on 44 crystals that are bonded in three dimensions, it lay typically 13% above single crystals' measured values and 50% above polycrystals', and one in ten was off by a factor of 2. None of those was a metal or a magnet, or held hydrogen."}, "notes": ["The conductivity is a mean over directions, for the perfect lattice as it is at 0 K, whether or not that survives to this temperature.", "The force constants were fitted to the forces in 58 randomly displaced supercells, with Born charges found by perturbation theory with PBEsol+U, on the crystal as relaxed in that, with a U of 2.4 eV on V.", "The strongest bonds set the cubic forces' share, which says little of a loosely held atom.", "The carriers' medians are weighted by the heat that each mode carries, and that of the free path needn't be the product of the other two. These medians follow whichever modes still carry the heat, so more scattering can raise them.", "Branches are counted from the lowest at each wavevector.", "The phonons' mesh has 630 wavevectors, and a listed mode's share of the heat is that of all its equivalent wavevectors together. The modes nearest Γ also stand for the longer waves that the mesh misses, so their shares, and those of the lowest frequencies, depend on the mesh.", "Tunnelling between branches is in the conductivity, and is left out of the shares of the heat and of the medians.", "An element's sites are numbered in the order in which the structure lists them.", "The heat capacity and the diffusivity too are the vibrations' alone.", "Wavevectors q are in the reciprocal axes of the conventional cell.", "The remaining notes are on the crystal's structure and ground state.", "In our tests on oxides, the gap in r²SCAN with a U missed measured ones by 0.5 eV on average, and was about as often too wide as too narrow.", "r²SCAN+U can choose the wrong magnetic order, or give one to a crystal that really has none.", "With a U, an order of the d orbitals can distort a crystal far more than it really does."], "caution": "Some of these results are doubtful; see the notes after them.", "values": {"conductivity_W_per_m_K": 15, "conductivity_by_axis_W_per_m_K": {"a": 17, "b": 12, "c": 15}, "isotopically_pure_conductivity_W_per_m_K": 15, "conductivity_in_100_nm_grains_W_per_m_K": 9.5, "conductivity_by_axis_within_one_100_nm_grain_W_per_m_K": {"a": 11, "b": 7.8, "c": 10}, "frequency_below_which_heat_is_carried_in_100_nm_grains_cm-1": {"50%": 117, "90%": 286}, "percent_of_heat_by_the_lowest_three_branches_in_100_nm_grains": 62, "lattice_thermal_diffusivity_mm2_per_s": 5.9, "isochoric_heat_capacity_MJ_per_m3_K": 2.53, "heat_carriers": {"median_free_path_nm": 40, "median_speed_km_per_s": 3.5, "median_lifetime_ps": 10, "percent_of_heat_capacity_that_carries_half_the_heat": 1.8}, "frequency_below_which_heat_is_carried_cm-1": {"50%": 96, "90%": 242}, "percent_of_heat_by_frequency_cm-1": {"0 to 50": 20, "50 to 100": 32, "100 to 150": 24, "150 to 200": 9, "200 to 250": 5, "250 to 300": 3, "300 to 350": 2, "over 350": 3}, "percent_of_heat_by_branch": {"1": 26, "2": 24, "3": 24, "4": 4, "5": 4, "6": 3, "7 to 36": 15}, "modes_that_carry_the_most_heat": [{"branch": 3, "at": "q = (1/9, 0, 0)", "equivalent_wavevectors": 2, "frequency_cm-1": 52, "speed_km_per_s": 7.7, "lifetime_ps": 46, "percent_of_heat": 2.7}, {"branch": 3, "at": "q = (1/9, 1/5, 0)", "equivalent_wavevectors": 4, "frequency_cm-1": 71, "speed_km_per_s": 7.0, "lifetime_ps": 27, "percent_of_heat": 2.6}, {"branch": 1, "at": "q = (1/9, 0, 0)", "equivalent_wavevectors": 2, "frequency_cm-1": 25, "speed_km_per_s": 3.7, "lifetime_ps": 170, "percent_of_heat": 2.2}, {"branch": 3, "at": "q = (0, 1/5, 0)", "equivalent_wavevectors": 2, "frequency_cm-1": 46, "speed_km_per_s": 5.7, "lifetime_ps": 48, "percent_of_heat": 2.0}, {"branch": 1, "at": "q = (0, 1/5, 0)", "equivalent_wavevectors": 2, "frequency_cm-1": 29, "speed_km_per_s": 3.5, "lifetime_ps": 94, "percent_of_heat": 1.5}, {"branch": 3, "at": "q = (0, 0, 1/7)", "equivalent_wavevectors": 2, "frequency_cm-1": 48, "speed_km_per_s": 6.0, "lifetime_ps": 34, "percent_of_heat": 1.5}, {"branch": 1, "at": "q = (1/9, 1/5, 0)", "equivalent_wavevectors": 4, "frequency_cm-1": 36, "speed_km_per_s": 3.5, "lifetime_ps": 55, "percent_of_heat": 1.3}, {"branch": 2, "at": "q = (0, 0, 1/7)", "equivalent_wavevectors": 2, "frequency_cm-1": 34, "speed_km_per_s": 4.4, "lifetime_ps": 52, "percent_of_heat": 1.2}], "heat_capacity_weighted_anharmonic_linewidth_percent_of_frequency": 1.0, "cubic_forces_at_classical_thermal_displacements_percent_of_harmonic": 16, "four_phonon_percent_of_heat_carrying_phonons_scattering": 3, "tunnelling_percent_of_conductivity": 2}, "measured": ["Measured on VO2 (P21/c): thermal conductivity 3.5 W/(m K) (polycrystal, 99% dense, 295 K, laser flash)."], "structure": {"cell": {"a": 5.586, "b": 8.249, "c": 6.213, "beta": 91.24}, "sites": [["V", "4a", 0, 0, 0], ["V", "4e", 0, 0.3569, 0.25], ["O", "8f", 0.0005, 0.2366, 0.0352], ["O", "8f", 0.2347, 0.0234, 0.7461]], "relaxed_in": "r²SCAN+U (U = 1 eV on V)", "starting_structure": "a calculated one from the Open Quantum Materials Database"}, "ground_state": {"method": "r²SCAN+U", "program": "dft", "energy_above_hull_meV_per_atom": 22, "magnetic_order": "ferromagnetic", "kind_of_order_is_decided_in_this_method": false}, "notes_on_the_results": {"notes": ["The forces are those of the ferromagnetic state that was calculated, at 0 K. Its spins or orbitals then have less symmetry than the crystal, so the fit averages the force constants over their domains, and misses the harmonic forces by 0.7%. Heat that the spins carry is left out, and so is their scattering of phonons. That scattering would lower the lattice's part, above all where the spins are disordered. In our test at 300 K, MnF₂, MnO and MnTe, and NiO and Fe₂O₃ with a U, came out at 0.7 to 1.4 times their measured conductivities, but Cr₂O₃ at 3.4 times.", "The conductivity would be 3% higher without four-phonon scattering, and 1% higher in the relaxation-time approximation.", "Our own correction for the longest sound waves, which phono3py's mesh samples poorly, gives 11% of the conductivity.", "The grains' walls are taken to scatter every phonon. The conductivity in grains includes 0.29 W/(m K) of tunnelling, which was calculated again with the walls' scattering added to the modes' widths. The values by axis within one grain include tunnelling.", "By the fitted force constants, the lowest optical mode at Γ is 162 cm⁻¹, moving the atoms mostly along c, with 53% of its kinetic energy on O (50% on O1) and 47% on V (47% on V2); and the lowest mode of the waves that double the cell, at q = (1/2, 1/2, 0), is 85 cm⁻¹, moving the atoms mostly along b, with 62% of its kinetic energy on V (33% on V1 and 29% on V2) and 38% on O (22% on O1 and 15% on O2). A mode can be low because its atoms are heavy, so these shares needn't show which atom is held most loosely.", "A separate calculation of its harmonic spectrum, by frozen waves, found no imaginary mode at its own wavevectors.", "The remaining notes are on the crystal's structure and ground state.", "The crystal's relaxation began in space group Cmcm with 12 atoms in the primitive cell, and didn't keep that symmetry.", "The crystal lies 22 meV per atom above another structure of this formula, one from our own calculations in space group P2_1/c.", "Another structure of this formula, a measured one (COD 3000344) in space group P2_1/c, lies 13 meV per atom below the crystal.", "The magnetic order is undecided, since the lowest states are too close to rank with confidence."]}, "run_times": {"this_property": ["Drawing of randomly displaced supercells: 2 s on 4 vCPUs (Intel Xeon).", "r²SCAN+U single point, 62 runs (spin-polarised): from 59 s (72 atoms, 2×2×2 k-mesh) to 11 min (120 atoms, 12 k-points) on 16 vCPUs (AMD EPYC), summing to 3.6 h.", "PBEsol+U single point, 5 runs (spin-polarised): from 14 s (24 atoms, 24 k-points, light settings) to 32 s (24 atoms, 36 k-points) on 4 vCPUs (AMD EPYC), summing to 1.8 min.", "PBEsol+U single point (24 atoms, 192 k-points, spin-polarised): 35 s on 16 vCPUs (AMD EPYC).", "PBEsol+U search for the lowest filling of the orbitals, 2 runs (24 atoms, 12 k-points, spin-polarised, light settings): 13 s to 3.3 min each on 4 vCPUs (AMD EPYC).", "PBEsol+U relaxation, 2 runs (24 atoms, spin-polarised): 35 s (140 k-points, 2 steps) and 52 s (72 k-points, 8 steps) on 16 vCPUs (AMD EPYC).", "PBEsol+U single point with band energies, 2 runs (12 atoms, 294 k-points, spin-polarised): 11 s (bands at 15 k-points) and 17 s (bands at 277 k-points) on 16 vCPUs (AMD EPYC).", "PBEsol+U DFPT permittivity and Born charges with their ground state (12 atoms, 180 k-points, further k-points of its own for the field's response, spin-polarised): 1.8 min on 16 vCPUs (AMD EPYC).", "phono3py and FourPhonon, phonon Boltzmann transport with three-phonon scattering and randomly sampled four-phonon processes, after a fit of force constants to given forces (12 atoms, 630 three-phonon q-points): 4.0 min on 16 vCPUs (AMD EPYC).", "Together these used 59 vCPU-hours."]}}